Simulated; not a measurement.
{"formula": "MgCdSe2", "space_group": "P-4m2", "property": "point defect", "of": {"defect": "In on Cd's site"}, "method": {"name": "DD-RSH-CAM supercell at one k-point, with the atoms held where r²SCAN+rVV10 left them after a search in PBEsol, and corrected for its size", "program": "VASP 6.6.1, with our DFT code for the band gap and the permittivities, and pydefect 0.10.1 for the correction", "known_error": "Seventeen donors' levels were 0.19 eV from measured ones on average, but the six deeper than 0.1 eV were 0.4 off and the worst 1.7."}, "notes": ["Charges from +1 to −1 were calculated, in a supercell of 48 atoms whose images lie 11.3 Å apart. There, at one k-point, VASP relaxed seven defect structures with PBEsol, and then, with r²SCAN+rVV10, the best at each charge that the defect held. A relaxation stops, often at its first step in the second functional, once it is predicted to gain under 4 meV more in the first or 8 meV in the second, and that gain is counted. One that runs out of steps may have up to 50 meV left. The size correction (after Kumagai and Oba) uses a static permittivity of 7.9 to 8.1 by axis.", "VASP then ran DD-RSH-CAM on four of the defect's structures and on the perfect cell, with the atoms held. Those are the states that were stable in r²SCAN or might become so, and the hybrid hasn't tested any other charge. The valence-band top is the perfect cell's highest level, moved by r²SCAN's step from its k-point to the true top, and the gap of 3.2 eV is DD-RSH-CAM's by our DFT code. DD-RSH-CAM's share of exact exchange falls from 100% at short range to 19% at long range, which is the inverse of the crystal's electronic permittivity, and is half way between at 0.4 Å.", "A DX centre isn't ruled out, since the search has missed that deep state of charge −1 in other such donors. Only the nearest neighbours are listed, so longer bonds may be left out.", "A shallow level's depth isn't the hybrid's own, since the model takes its mass and permittivity from the study in r²SCAN.", "The remaining notes are on the crystal's structure and ground state.", "The gap in r²SCAN+rVV10 is typically 20 to 30% too narrow, by our tests."], "caution": "Some of these results are doubtful; see the notes after them.", "values": {"host_band_gap_eV": 3.2, "stable_charges": [1, 0], "further_charges_may_be_stable": true, "transition_levels": [{"charges": "+1/0", "above_valence_band_eV": 3.16, "below_conduction_band_eV": 0.04, "kind": "shallow donor"}]}, "structure": {"cell": {"a": 4.259, "c": 5.991}, "sites": [["Mg", "1a", 0, 0, 0], ["Cd", "1c", 0.5, 0.5, 0.5], ["Se", "2g", 0, 0.5, 0.2388]], "relaxed_in": "r²SCAN+rVV10", "starting_structure": "a calculated one, made by putting other elements into a structure from the Materials Project or the Crystallography Open Database and relaxing it with the learned potential PET-OMat"}, "ground_state": {"method": "r²SCAN+rVV10", "program": "our DFT code", "energy_above_hull_meV_per_atom": 14, "magnetic_order": "none"}, "notes_on_the_results": {"notes": ["As the Fermi level rises through the gap, the defect's charge goes from +1 to 0. (+1/0) is shallow: no deeper state of its electron was found, and a hydrogen-like model with a calculated band mass of 0.18 free-electron masses binds it by roughly 0.037 eV. No negative state was found to be stable in the gap (but no starting structure put a second electron into the first one's distortion).", "Counting from the valence-band top, the study from r²SCAN+rVV10's energies, in HSE06's gap of 2.5 eV, has (+1/0) at 2.26 eV. That puts (+1/0) 0.23 eV below HSE06's conduction-band bottom. Not all of that study's levels are settled.", "At a charge of +1, it has 4 Se at 2.59 Å, where Cd had 4 Se at 2.64 Å."]}, "run_times": {"this_property": ["Our DFT code, r²SCAN DFPT permittivity and Born charges with their ground state (4 atoms, 150 k-points, 600-point k-mesh for the field's response in a reduced basis): 76 s on 4 vCPUs (AMD EPYC).", "Our DFT code, RPA@r²SCAN dielectric matrix at one q-point with its ground state (4 atoms, 4 k-points, 975 empty bands, 150 eV screening cutoff): 10 s on 16 vCPUs (Intel Xeon).", "Our DFT code, DD-RSH-CAM single point (4 atoms, 108 k-points): 15 s on 16 vCPUs (AMD EPYC).", "Our DFT code, r²SCAN single point, 2 runs (4 atoms): 3 s (96 k-points) and 7 s (360 k-points) on 4 vCPUs (Intel Xeon).", "Our DFT code, r²SCAN single point with band energies, 3 runs (4 atoms): from 4 s (96 k-points, bands at 3 k-points) to 7 s (96 k-points, bands at 78 k-points) on 4 vCPUs (Intel Xeon), summing to 16 s.", "Our DFT code, HSE06 single point (4 atoms, 108 k-points): 14 s on 16 vCPUs (Intel Xeon).", "Our DFT code, r²SCAN DFPT Γ-point phonons, permittivity and Born charges with their ground state (4 atoms, 150 k-points, 600-point k-mesh for the field's response in a reduced basis): 3.1 min on 4 vCPUs (Intel Xeon).", "pydefect, finite-size charge corrections, 12 runs: 2 s each on 4 vCPUs, summing to 24 s.", "Its runs, timed or not, include those on the perfect crystal, and the semilocal search for the defect's structures."]}}